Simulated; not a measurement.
{"material": "amorphous Tm₀.₇La₀.₃O₁.₅ on GaN", "family": "amorphous insulators on GaN and silicon carbide", "design": {"channel": "GaN", "host": "Tm", "guest": "La", "share": 0.3, "nitrogen": 0}, "what": "one cell of amorphous Tm₀.₇La₀.₃O₁.₅", "formula": "La12Tm28O60", "method": "Quenched from the melt with the learned potential PET-MAD, which also gave the vibrations, and relaxed with its cell in r²SCAN (our DFT code). The gap with vibrations is from one snapshot, so its difference from the gap at rest is noisy. A gap is at Γ. It passes over one filled level for every 20 anions, and up to as many empty ones that are spread over fewer than ten atoms. The optical permittivity is from r²SCAN in VASP.", "check_against_measurements": {"summary": "Barriers for holes were compared with 18 photoemission values from three groups, mostly of simple oxides on GaN. A change of insulator within one group's values was 0.63 eV off, against 1.03 eV for predicting no change, but among the metal oxides alone it was hardly better than predicting no change. Barriers for electrons failed the same check (1.6 eV off, no better than no change), and oxynitrides, the interface's own dipole and the other properties are unchecked.", "properties": {"barrier for holes": {"bar": "missed, with an error in a change of 0.63 eV, where 0.5 was allowed and predicting no change gives 1.03", "least_change_taken_as_resolved": "0.65 eV"}}, "failed": {"barrier for electrons": "an error in a change of 1.63 eV, against a bar of 0.50 and 1.60 for predicting no change"}}, "known_limit": "Against 12 measured cases on GaN and SiC, ten of this method's conduction edges were within about 0.8 eV, as often high as low. MgO's was about 3 eV too low, and that of an oxide of Al and Ti 1.5 eV too high. So a change in the barrier for electrons between insulators was no better than predicting none. Where our DFT code holds a lanthanide's 4f shell in the core, it uses pslibrary's PAW files with an added f projector. That projector was set by agreement with VASP, so a repeat in VASP isn't wholly independent.", "caveats": ["The learned potential treated Tm as Lu. DFT has Tm with its 4f shell in the core, so the edges leave out any 4f levels.", "By our own rule, a cell is partly crystallised if its cations' strongest Bragg peak is over half a perfect crystal's. Glassy ones have 0.15 to 0.4 of it, and some lie between.", "The hybrid's gaps of these glasses can miss those of real films by about 2 eV either way. Silica's is 9.9 eV against a measured 8.9 (Afanas'ev and Stesmans, 2000), and MgO's barriers on GaN are 2.3 eV for holes and 0.1 for electrons, against a measured 1.2 and 2.8 (Supardan and colleagues, 2019)."], "quench_ps": 13.8, "partly_crystallised": false, "density_g_cm3": 7.819, "optical_permittivity_zz": 3.822, "gap_ev": {"r2scan": 3.78, "hse06": 4.78, "dielectric_dependent_pbe0": 5.614, "dielectric_dependent_pbe0_with_vibrations": 5.524}, "cations": {"La": {"anions_around": 6.417, "median_bond_angstrom": 2.446}, "Tm": {"anions_around": 5.857, "median_bond_angstrom": 2.227}}, "largest_force_left_ev_angstrom": 0.02, "structure_from_learned_potential": {"lattice_angstrom": [[11.555, 0.0, 0.0], [0.0, 11.555, 0.0], [0.0, 0.0, 11.555]], "sites_fractional": [["O", 0.2856, 0.7877, 0.9381], ["Tm", 0.1739, 0.4212, 0.2227], ["O", 0.7292, 0.3617, 0.5416], ["O", 0.3303, 0.4369, 0.3136], ["Tm", 0.4008, 0.7981, 0.0903], ["Tm", 0.3467, 0.9374, 0.4298], ["O", 0.0507, 0.7701, 0.0559], ["Tm", 0.1044, 0.7121, 0.2265], ["O", 0.4651, 0.779, 0.4734], ["O", 0.469, 0.0939, 0.6679], ["La", 0.0646, 0.3172, 0.6645], ["O", 0.5207, 0.0109, 0.4399], ["Tm", 0.5527, 0.2705, 0.6448], ["O", 0.7505, 0.8265, 0.4146], ["O", 0.0379, 0.8023, 0.6979], ["La", 0.9713, 0.4228, 0.9194], ["La", 0.153, 0.9437, 0.9865], ["Tm", 0.2326, 0.2816, 0.9792], ["O", 0.0639, 0.0354, 0.2889], ["Tm", 0.337, 0.3059, 0.4534], ["O", 0.9067, 0.5987, 0.817], ["O", 0.7666, 0.5437, 0.3252], ["Tm", 0.0594, 0.9945, 0.6979], ["La", 0.6138, 0.9757, 0.6319], ["O", 0.3784, 0.4295, 0.984], ["O", 0.9801, 0.9771, 0.88], ["O", 0.6213, 0.4454, 0.0486], ["O", 0.5043, 0.6627, 0.9991], ["O", 0.3673, 0.3138, 0.6496], ["Tm", 0.706, 0.2888, 0.0948], ["Tm", 0.6036, 0.7851, 0.8837], ["O", 0.2815, 0.1265, 0.3965], ["La", 0.951, 0.1554, 0.1603], ["O", 0.2369, 0.7908, 0.3553], ["O", 0.0827, 0.273, 0.2778], ["O", 0.399, 0.5961, 0.7639], ["O", 0.3612, 0.174, 0.9065], ["O", 0.5059, 0.7493, 0.2365], ["O", 0.1612, 0.1451, 0.6231], ["Tm", 0.2935, 0.5014, 0.6375], ["Tm", 0.5887, 0.8645, 0.3516], ["La", 0.3041, 0.8094, 0.7328], ["La", 0.4712, 0.0982, 0.0505], ["O", 0.1291, 0.1358, 0.0589], ["O", 0.9329, 0.1263, 0.6881], ["O", 0.014, 0.9704, 0.5098], ["Tm", 0.8302, 0.6651, 0.4437], ["O", 0.1901, 0.3969, 0.5193], ["Tm", 0.764, 0.4925, 0.692], ["Tm", 0.6208, 0.1487, 0.3407], ["O", 0.1503, 0.5085, 0.777], ["O", 0.5302, 0.5228, 0.2739], ["O", 0.1035, 0.2774, 0.8523], ["O", 0.7889, 0.2682, 0.2579], ["O", 0.9253, 0.5511, 0.5571], ["O", 0.444, 0.5328, 0.5136], ["O", 0.6109, 0.3979, 0.7603], ["Tm", 0.1155, 0.8043, 0.4989], ["La", 0.8997, 0.7892, 0.901], ["O", 0.7362, 0.9169, 0.8407], ["O", 0.5268, 0.9086, 0.0054], ["O", 0.9705, 0.2581, 0.4865], ["La", 0.2554, 0.5859, 0.9561], ["O", 0.8788, 0.3566, 0.7531], ["O", 0.3177, 0.973, 0.1422], ["Tm", 0.5286, 0.5055, 0.884], ["O", 0.221, 0.9838, 0.7999], ["La", 0.9209, 0.4049, 0.3648], ["Tm", 0.8176, 0.1987, 0.565], ["O", 0.9806, 0.768, 0.3693], ["Tm", 0.3857, 0.6339, 0.344], ["O", 0.2447, 0.9174, 0.571], ["O", 0.2032, 0.664, 0.5941], ["O", 0.7646, 0.0755, 0.4407], ["Tm", 0.7073, 0.9507, 0.0789], ["O", 0.692, 0.1486, 0.692], ["O", 0.7389, 0.7683, 0.0319], ["Tm", 0.4473, 0.3957, 0.1615], ["O", 0.6458, 0.6286, 0.7863], ["Tm", 0.6119, 0.4638, 0.4316], ["O", 0.2777, 0.6427, 0.1661], ["O", 0.6783, 0.124, 0.01], ["O", 0.8548, 0.9812, 0.1819], ["O", 0.6817, 0.6015, 0.546], ["O", 0.5279, 0.2849, 0.4493], ["Tm", 0.2231, 0.1162, 0.2174], ["Tm", 0.8929, 0.942, 0.3631], ["Tm", 0.0956, 0.1282, 0.4492], ["La", 0.6552, 0.6199, 0.1498], ["O", 0.5483, 0.2434, 0.1862], ["La", 0.8257, 0.1259, 0.8502], ["O", 0.8695, 0.2753, 0.0086], ["O", 0.0482, 0.5413, 0.2739], ["O", 0.5088, 0.8262, 0.7246], ["O", 0.1383, 0.4383, 0.0429], ["Tm", 0.5294, 0.6619, 0.628], ["Tm", 0.3107, 0.1405, 0.7336], ["O", 0.6058, 0.9983, 0.223], ["Tm", 0.0364, 0.6198, 0.685], ["O", 0.3082, 0.2657, 0.1527]]}, "structure_after_r2scan": {"lattice_angstrom": [[11.764, -0.039, -0.072], [-0.039, 11.456, 0.084], [-0.072, 0.084, 11.595]], "sites_fractional": [["O", 0.286, 0.7858, 0.9374], ["Tm", 0.1761, 0.4242, 0.2217], ["O", 0.7219, 0.3619, 0.5506], ["O", 0.3313, 0.4359, 0.3142], ["Tm", 0.4015, 0.7976, 0.0896], ["Tm", 0.3472, 0.9346, 0.4271], ["O", 0.0528, 0.7745, 0.0568], ["Tm", 0.1055, 0.7143, 0.2274], ["O", 0.466, 0.7816, 0.4757], ["O", 0.4683, 0.0945, 0.6648], ["La", 0.0614, 0.3177, 0.6639], ["O", 0.5196, 0.0129, 0.435], ["Tm", 0.5552, 0.2722, 0.6459], ["O", 0.7516, 0.8271, 0.4108], ["O", 0.0379, 0.8036, 0.6875], ["La", 0.9746, 0.4201, 0.9185], ["La", 0.1559, 0.9453, 0.9804], ["Tm", 0.2326, 0.2784, 0.9773], ["O", 0.0656, 0.0348, 0.2887], ["Tm", 0.3404, 0.3055, 0.4549], ["O", 0.9111, 0.6007, 0.822], ["O", 0.7636, 0.5433, 0.3279], ["Tm", 0.0559, 0.9959, 0.6964], ["La", 0.6082, 0.9777, 0.6257], ["O", 0.38, 0.4275, 0.983], ["O", 0.9815, 0.9733, 0.8783], ["O", 0.6189, 0.4469, 0.0498], ["O", 0.504, 0.6632, 0.9991], ["O", 0.3712, 0.314, 0.6498], ["Tm", 0.7067, 0.2892, 0.0933], ["Tm", 0.6043, 0.7864, 0.8854], ["O", 0.2816, 0.1281, 0.397], ["La", 0.9555, 0.1566, 0.1585], ["O", 0.2376, 0.7889, 0.3557], ["O", 0.0822, 0.2748, 0.2789], ["O", 0.4008, 0.5962, 0.7625], ["O", 0.3551, 0.1666, 0.9045], ["O", 0.5016, 0.7475, 0.2392], ["O", 0.1579, 0.1468, 0.6224], ["Tm", 0.2935, 0.5006, 0.6385], ["Tm", 0.5888, 0.8638, 0.3511], ["La", 0.3064, 0.8093, 0.7311], ["La", 0.4719, 0.0981, 0.0498], ["O", 0.1305, 0.1342, 0.0601], ["O", 0.9286, 0.1259, 0.6887], ["O", 0.0135, 0.975, 0.5073], ["Tm", 0.83, 0.665, 0.4449], ["O", 0.1933, 0.3945, 0.5201], ["Tm", 0.7631, 0.4929, 0.6949], ["Tm", 0.6193, 0.1482, 0.3396], ["O", 0.153, 0.5063, 0.7771], ["O", 0.528, 0.5207, 0.2759], ["O", 0.1012, 0.2742, 0.8521], ["O", 0.794, 0.2712, 0.2554], ["O", 0.9233, 0.5507, 0.5606], ["O", 0.4448, 0.5321, 0.5142], ["O", 0.6125, 0.3977, 0.7642], ["Tm", 0.1154, 0.8075, 0.4992], ["La", 0.8994, 0.7878, 0.9111], ["O", 0.7387, 0.9202, 0.8602], ["O", 0.5266, 0.9084, 0.0071], ["O", 0.9671, 0.2599, 0.4856], ["La", 0.258, 0.5825, 0.9543], ["O", 0.88, 0.358, 0.753], ["O", 0.3211, 0.9708, 0.1423], ["Tm", 0.5297, 0.5052, 0.8847], ["O", 0.2188, 0.9808, 0.795], ["La", 0.9217, 0.4056, 0.3588], ["Tm", 0.8156, 0.1991, 0.565], ["O", 0.9807, 0.769, 0.3695], ["Tm", 0.3851, 0.6306, 0.3437], ["O", 0.2474, 0.92, 0.5677], ["O", 0.2036, 0.6659, 0.5974], ["O", 0.7604, 0.075, 0.4419], ["Tm", 0.707, 0.952, 0.0773], ["O", 0.6907, 0.1461, 0.6917], ["O", 0.739, 0.765, 0.0388], ["Tm", 0.4466, 0.3936, 0.1622], ["O", 0.6461, 0.6303, 0.7878], ["Tm", 0.6124, 0.4651, 0.4339], ["O", 0.2741, 0.6366, 0.169], ["O", 0.6746, 0.1265, 0.0074], ["O", 0.8523, 0.9865, 0.1821], ["O", 0.6815, 0.604, 0.5473], ["O", 0.5286, 0.2849, 0.4489], ["Tm", 0.2254, 0.1112, 0.2172], ["Tm", 0.893, 0.9441, 0.3632], ["Tm", 0.0971, 0.1354, 0.4455], ["La", 0.6512, 0.6193, 0.1529], ["O", 0.5502, 0.2434, 0.1852], ["La", 0.8247, 0.1232, 0.8506], ["O", 0.8683, 0.2747, 0.008], ["O", 0.0467, 0.5414, 0.2676], ["O", 0.5102, 0.8278, 0.7249], ["O", 0.1399, 0.4356, 0.0406], ["Tm", 0.5303, 0.6624, 0.6277], ["Tm", 0.311, 0.139, 0.7281], ["O", 0.6057, 0.999, 0.2213], ["Tm", 0.0364, 0.6204, 0.687], ["O", 0.3083, 0.2644, 0.1525]]}, "run_times": ["r²SCAN and HSE06 on the channel's crystal in our DFT code (4 atoms): 11 s on 16 vCPUs (Intel Xeon).", "melt, quench and vibrations of the glass with PET-MAD, 6 runs (100 atoms): 1,461 to 2,116 s each on 4 vCPUs (AMD EPYC).", "r²SCAN relaxation of the glass in our DFT code, 6 runs (100 atoms): 151 to 669 s each on 16 vCPUs (AMD EPYC, Intel Xeon).", "levels of the glass in our DFT code, once with HSE06 and twice with dielectric-dependent PBE0, 6 runs (100 atoms): 406 to 1,435 s each on 16 vCPUs (Intel Xeon).", "melt and quench of the insulator on the channel with PET-MAD, 10 runs (277 atoms): 900 to 4,886 s each on 16 vCPUs (AMD EPYC).", "r²SCAN relaxation of the stack in our DFT code, 10 runs (367 atoms): 491 to 1,973 s each on 16 vCPUs (AMD EPYC, Intel Xeon)."]}